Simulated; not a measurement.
{"kind": "the pinning of a ferroelectric domain wall by a point defect", "material": "Hf₀.₅Zr₀.₅O₂ (ordered, in planes that alternate along c)", "phase": "the polar orthorhombic phase (Pca2₁), with its long axis a, its polar and spacer layers of oxygen stacked along b, and its polar axis c. Its non-polar parent is taken as the cubic fluorite", "condition": "on its own relaxed lattice", "wall": "180° wall on (010), with the tetragonal pattern kept and the polar layers in register", "domains": "B is A under the operation (−a,b,−c) about a cation's site of the cubic fluorite. The tetragonal pattern is the oxygen columns' alternating shift along a.", "route": "As the wall moves, each oxygen stays within its own tetrahedron of cations.", "defect": "F in place of O, with a charge of +1", "site": "at (0.25, 0.75, 0.25) of the non-polar parent's cell. The oxygen's site has 3 cation neighbours in A and 3 in B", "method": "Plane-wave PAW DFT at 0 K, with no applied field and no zero-point energy, in our DFT code, whose builds are named with the runs below. The main method is r²SCAN+rVV10, on whose forces the structures were relaxed. The periodic cell has 216 sites and two walls, and is 45 Å long. Its vectors are held at the clean cell's, midway through a step. The defect repeats every 7.3 Å along the wall, one to 53 Å², and every energy is for that area. A uniform background balances its charge, with no correction. Its images make a charged sheet, whose field can attract a wall that is more polarisable than a domain. One wall was put at 4 places, 5.0 Å apart. At each, the defect began on its own site, wherever the switching had carried that, and its diffusion wasn't searched. Deep in a domain the defect lies 12.7 Å or more from either wall. Each time DFT relaxed it, the learned potential PET-MAD then relaxed 11 shaken copies, and DFT tried the lowest other forms that it found, and those from the wall's other places, if any. PET-MAD also relaxed up to 12 starts each time with one nearby oxygen moved by about 1 Å. DFT tried up to three low forms from those, and any like forms from the other places, short of a hop, which lowered none of the structures. Switching carries the defect along, and a wall that leaves it behind wasn't calculated. A wall's stated distance leaves out any slide or lean of under a fifth of a step. At its lowest place, the host's moves and any empty site count from a clean cell whose wall lies only about there, which can shift them by 0.1 Å or more. A climbing elastic band joins each place to the next. It began on the clean wall's path, and on another too where PET-MAD found a lower one from other orders of the moving rows. The values in r²SCAN, PBEsol, LDA and HSE06 are single points on the main method's structures, stretched to each one's own lattice, which tend to agree better than separate relaxations would. At this wall the LDA can favour the form halfway through a step, where it usually has no point. So its barriers, which count from a band's ends, can lie far under its highest climbs, as they did by 21 to 69% in three alloys that are rich in Zr. Our DFT code's energies are on a shifted 2×2×1 k-mesh, at a cutoff of 540 eV (510 in HSE06). Its search for lower electronic states was on for each of those points, which were closed shells, without spin.", "numerical_checks": "For 55 cases in AlN, GaN and ZnO, a cell of 1.5 or 2 times the area, with longer columns, changed 54 bindings by 0.012 eV on average (7% of their mean size, and 0.15 eV at most, though some under 0.04 eV rose by half or more), and one by 0.22 eV, or 46% (GaN's N vacancy with a charge of +3, which took another form in the wider cell). But the barrier through the defect, less the clean wall's, fell in 46 of the 47 that have one, on average by about 100% of its mean size, and in nine enough to change its sign. For three defects in PbTiO₃, at 2.25 times the area, those two changes were 27% and 87%. For six at HfO₂'s Pbca wall, at twice the area, they were 7% and 104%, and for a charged vacancy the second changed sign. At another of HfO₂'s (010) walls three bindings fell by 8 to 38%, most for a charged vacancy that had held the wall partway through a step. So barriers, and such bindings, hold only for the cell that is named. Other walls of fluorites, and the niobates, hadn't been compared so. In 16 cases VASP's bindings on the same structures differed by 4% on average. Three times as many shaken copies changed none of 15 defects in AlN, HfO₂ and PbTiO₃ by over 1 meV, but shakes can miss a lower form altogether. Only fluorites can have had such starts, and the method says if they did. ", "series": ["The 180° wall on (010), with the tetragonal pattern kept and the polar layers in register, moving so that each oxygen stays within its own tetrahedron of cations, in Hf₀.₅Zr₀.₅O₂ (ordered, in planes that alternate along c), on its own relaxed lattice, with a defect at (0.25, 0.75, 0.25) of the non-polar parent's cell, in a supercell of 216 sites, changing the defect", "The 180° wall on (010), with the tetragonal pattern kept and the polar layers in register, moving so that each oxygen stays within its own tetrahedron of cations, with F in place of O, with a charge of +1, at (0.25, 0.75, 0.25) of the non-polar parent's cell, in a supercell of 216 sites, changing the crystal"], "lab_check": "No measured wall energy, barrier or binding energy was found for HfO₂ or ZrO₂, so these values are unchecked. Of the first twelve 180° walls calculated in Hf₀.₅Zr₀.₅O₂, the main method's lowest is the one that is locally Pbca, which is the one that has been imaged (PMC8814215). That is a weak test, since earlier calculations agree. A preprint's line scans find more La at two of HfO₂'s walls than in the domains (arXiv:2603.15041), and our mark, set beforehand, was that La paired with a vacancy binds by over 0.05 eV at more than half of the walls. It does so at four of the six that were calculated, one of them by only 0.07 eV, and the other two give no binding, since the vacancy hops. That too is weak, as it tests only a sign, and our rule for telling a hop was settled after those runs.", "frame": "The wall lies in the xy plane, with the domain A above it and B below, and a step moves it upwards, so that B grows. From the non-polar parent, A's cations are shifted against its anions towards +x, and B's towards −x, and at a 90° wall both towards +z as well. A row is a line of atoms along x.", "meanings": "The binding energy is how far the lowest of the wall's places lies below the defect deep in the domain that it prefers. It's about zero or negative for a defect that repels the wall. It's counted from the named site, and another may be far lower even in a domain. The highest climb is the largest rise from any place to a later one as the wall passes, where steps beyond those calculated are taken to have the clean barrier.", "binding_energy_eV": {"r²SCAN+rVV10": 0.001, "r²SCAN": -0.003, "PBEsol": -0.002, "LDA": 0.007, "HSE06": -0.003}, "energy_deep_in_B_less_that_deep_in_A_eV": {"r²SCAN+rVV10": -0.008, "r²SCAN": -0.008, "PBEsol": -0.012, "LDA": -0.012, "HSE06": -0.013}, "clean_wall's_barrier_eV": {"r²SCAN+rVV10": 0.141, "r²SCAN": 0.158, "PBEsol": 0.127, "LDA": 0.08, "HSE06": 0.145}, "barrier_of_the_step_through_the_defect_upwards_and_downwards_eV": {"r²SCAN+rVV10": [0.18, 0.204], "r²SCAN": [0.2, 0.221], "PBEsol": [0.174, 0.195], "LDA": [0.128, 0.162], "HSE06": [0.199, 0.212]}, "highest_climb_to_pass_the_defect_upwards_and_downwards_eV": {"r²SCAN+rVV10": [0.198, 0.204], "r²SCAN": [0.218, 0.224], "PBEsol": [0.189, 0.198], "LDA": [0.146, 0.162], "HSE06": [0.213, 0.222]}, "agreement": "Every method puts the defect's binding energy to the wall within 0.02 of zero. The methods agree on the sign of the barrier of the step through the defect, as the mean of its two directions, less the clean wall's, and span 22% of the largest value. The methods agree on the sign of the highest climb to pass the defect, in the harder direction, less the clean wall's barrier, and span 23% of the largest value.", "as_the_wall_passes": {"states": ["defect deep in A", "wall 7.6 Å below the defect", "top of band 1", "wall 2.5 Å below the defect", "top of band 2", "wall 2.5 Å above the defect", "top of band 3", "wall 7.5 Å above the defect", "defect deep in B"], "energies_eV": {"r²SCAN+rVV10": [0.0, -0.003, 0.164, 0.015, 0.195, -0.009, 0.143, -0.006, -0.008], "r²SCAN": [0.0, -0.003, 0.171, 0.015, 0.215, -0.005, 0.149, -0.006, -0.008], "PBEsol": [0.0, -0.003, 0.152, 0.012, 0.186, -0.009, 0.133, -0.01, -0.012], "LDA": [0.0, -0.003, 0.121, 0.015, 0.143, -0.019, 0.101, -0.012, -0.012], "HSE06": [0.0, -0.004, 0.157, 0.01, 0.209, -0.003, 0.14, -0.01, -0.013]}}, "in_r²SCAN+rVV10": {"clean_wall_energy_mJ_per_m2": 368, "single_domain": {"lattice_Å": {"a": 5.251, "b": 5.039, "c": 5.063}, "change_of_polarisation_as_the_wall_passes_by_Berry_phases_µC_per_cm2": 107.8}, "deep_in_A": {"F in place of O": {"distances_to_the_nearest_counter_ions_Å": [2.15, 2.27, 2.31, 3.24], "Bader_charge": -0.82}, "furthest_move_of_a_host_atom": "Hf, by 0.17 Å"}, "deep_in_B": {"F in place of O": {"distances_to_the_nearest_counter_ions_Å": [2.16, 2.25, 2.3, 3.27], "Bader_charge": -0.82}, "furthest_move_of_a_host_atom": "Zr, by 0.17 Å"}, "at_the_lowest_of_the_wall's_places": {"F in place of O": {"distances_to_the_nearest_counter_ions_Å": [2.13, 2.2, 2.35, 3.09], "Bader_charge": -0.82}, "furthest_move_of_a_host_atom": "Zr, by 0.14 Å"}}, "from_the_last_filled_level_to_the_first_empty_one_on_the_k-mesh_deep_in_A_deep_in_B_and_at_the_lowest_place_eV": {"about": "The charged sheet bends the bands across this cell, which can narrow these by 1 eV or more, and in a squat cell its images can widen them. So they're neither the crystal's gap nor a lone defect's level.", "r²SCAN+rVV10": [4.06, 4.04, 4.16], "HSE06": [5.12, 5.1, 5.23], "with_the_walls_and_no_defect": {"r²SCAN+rVV10": 4.5, "HSE06": 5.62}}, "structure_in_r²SCAN+rVV10": {"about": "The atoms within 3.9 Å of the defect at the lowest of the wall's places, in Å from it.", "atoms": ["F 0.000 0.000 0.000", "Zr 0.975 0.796 1.723", "Hf -1.789 0.555 -1.149", "Zr 0.860 -1.889 -1.104", "O -0.451 -0.771 -2.329", "O 0.062 2.569 0.578", "O 0.039 -2.591 0.551", "O 2.462 -1.093 0.073", "O -2.489 -1.107 0.010", "O -0.421 1.835 -2.061", "O -0.376 -0.805 2.744", "O -2.475 1.488 0.500", "O 2.588 1.478 0.555", "Hf -1.671 -2.026 1.630", "O 2.104 -0.538 -2.405", "O -0.462 1.741 2.838", "Hf 3.350 0.530 -1.067", "O 2.156 -0.444 2.861", "O 2.129 2.114 -2.066", "Zr 0.853 0.823 -3.451", "Zr 0.829 3.431 -1.053", "O -2.976 -0.526 -2.446"]}, "run_times": ["r²SCAN+rVV10 relaxation of the unit cell in our DFT code, with starts or steps proposed by the learned potential PET-MAD, and its Berry phases (12 atoms): 55 s on 8 vCPUs (AMD EPYC).", "r²SCAN+rVV10 relaxations and elastic bands of a clean wall in our DFT code, with starts or steps proposed by the learned potential PET-MAD (108 atoms): 3,581 s on 8 vCPUs (AMD EPYC).", "r²SCAN+rVV10 single points in our DFT code, with a search for lower electronic states (108 atoms): 784 s on 8 vCPUs (AMD EPYC).", "r²SCAN+rVV10 relaxations and elastic bands of the clean wall in the defect's cell, in our DFT code, with starts or steps proposed by the learned potential PET-MAD (216 atoms): 1,965 s on 32 vCPUs (AMD EPYC).", "r²SCAN+rVV10 relaxations of the defect with the wall at one place, in our DFT code, with starts or steps proposed by the learned potential PET-MAD, 6 runs (216 atoms): 334 to 632 s each on 16 vCPUs (AMD EPYC, Intel Xeon).", "r²SCAN+rVV10 relaxations in our DFT code, where the defect's forms at the wall's places differed, from each other's: 7 s on 16 vCPUs (Intel Xeon).", "a search by the learned potential PET-MAD for forms of the defect with one anion moved far, and r²SCAN+rVV10 relaxations in our DFT code of any low ones, 6 runs: 144 to 311 s each on 16 vCPUs (AMD EPYC, Intel Xeon).", "r²SCAN+rVV10 elastic bands of one step of the wall, in our DFT code, with starts or steps proposed by the learned potential PET-MAD, 3 runs (216 atoms): 1,889 to 3,015 s each on 16 vCPUs (AMD EPYC, Intel Xeon).", "r²SCAN+rVV10 single points in our DFT code, with a search for lower electronic states, 2 runs (216 atoms): 1,004 to 1,955 s each on 16 vCPUs (AMD EPYC).", "r²SCAN relaxation of the unit cell in our DFT code, with starts or steps proposed by the learned potential PET-MAD, and its Berry phases (12 atoms): 61 s on 8 vCPUs (AMD EPYC).", "r²SCAN single points in our DFT code, with a search for lower electronic states, 2 runs (216 atoms): 987 to 2,162 s each on 16 vCPUs (AMD EPYC).", "PBEsol relaxation of the unit cell in our DFT code, with starts or steps proposed by the learned potential PET-MAD, and its Berry phases (12 atoms): 62 s on 8 vCPUs (AMD EPYC).", "PBEsol single points in our DFT code, with a search for lower electronic states, 2 runs (216 atoms): 329 to 495 s each on 16 vCPUs (AMD EPYC, Intel Xeon).", "LDA relaxation of the unit cell in our DFT code, with starts or steps proposed by the learned potential PET-MAD, and its Berry phases (12 atoms): 55 s on 8 vCPUs (AMD EPYC).", "LDA single points in our DFT code, with a search for lower electronic states, 2 runs (216 atoms): 239 to 536 s each on 16 vCPUs (AMD EPYC).", "HSE06 relaxation of the unit cell in our DFT code, with starts or steps proposed by the learned potential PET-MAD (12 atoms): 60 s on 8 vCPUs (AMD EPYC).", "HSE06 single points in our DFT code, with a search for lower electronic states (216 atoms): 147 s on one H200.", "HSE06 single points in our DFT code, with a search for lower electronic states (216 atoms): 13,662 s on 32 vCPUs (AMD EPYC 9755)."]}